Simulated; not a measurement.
{"formula": "AcInF6", "space_group": "Fm-3m", "property": "refractive index and optical absorption", "method": {"name": "r²SCAN by independent particles, moved to HSE06's gap, without excitons, local fields, phonons or spin–orbit coupling", "program": "dft", "known_error": "In our tests on 54 crystals with direct gaps over 1.2 eV, it missed the refractive index measured below the gap by 3% on average, while Abbe numbers were about a quarter too high, and absorption near the edge was often only half the measured."}, "notes": ["The onsets rest on HSE06's gap, which is too narrow in such halides, and leave out excitons, which lower a real edge and so take back part of that error. In our tests on five, that gap lay from 1.5 eV under the measured edge of absorption to 0.3 above it.", "The remaining notes are on the crystal's structure and ground state.", "The gap of a halide in r²SCAN is typically 25 to 35% too narrow, by our tests.", "With spin–orbit coupling a gap in r²SCAN is usually too narrow, so it needn't be nearer the real one than the gap without."], "structure": {"cell": {"a": 8.988}, "sites": [["In", "4a", 0, 0, 0], ["Ac", "4b", 0.5, 0.5, 0.5], ["F", "24e", 0.2311, 0, 0]], "relaxed_in": "r²SCAN", "starting_structure": "a calculated one from the Open Quantum Materials Database"}, "values": {"refractive_index_at_long_wavelengths": 1.37, "electronic_permittivity": 1.89, "refractive_index_at_589_nm": 1.38, "abbe_number": 86, "onset_of_direct_absorption_at_1_per_μm_eV": 8.62, "onset_above_band_gap_eV": 0.89, "onset_of_direct_absorption_at_10_per_μm_eV": 8.7, "direct_absorption_at_589_nm_per_μm": 0, "efficiency_of_an_ideal_solar_cell_0.5_μm_thick_by_direct_absorption_percent": 0.0}, "ground_state": {"method": "r²SCAN", "program": "dft", "energy_above_hull_meV_per_atom": 110, "magnetic_order": "none"}, "notes_on_the_results": {"notes": ["Every transition is moved up by 1.33 eV, which makes the least direct gap 8.12 eV, as in HSE06. The band gap in HSE06 is 7.73 eV, and without phonons nothing is absorbed between the two.", "The transition across r²SCAN's least direct gap, at Γ, is forbidden or nearly so: its Kane energy 2|p|²/m is under 0.01 eV. The first transition at that point whose mean Kane energy is 1 eV or more lies 0.53 eV higher.", "Direct absorption that is under 1 per μm, but can still matter in a thick piece, begins at the least direct gap of 8.12 eV.", "Up to 15 eV, the mean ε₂, smoothed by 0.1 eV, has peaks of 1.5 at 9.4 eV, 2.1 at 11.8 eV and 2.5 at 13.4 eV.", "Spin–orbit coupling, which is left out, narrows the band gap by 0.26 eV, but hardly changes the least direct one."]}, "run_times": {"this_property": ["HSE06 single point with band energies (8 atoms, 3×3×3 k-mesh, bands at 3 k-points): 5 s on 16 vCPUs (AMD EPYC).", "r²SCAN single point with independent-particle optics, 2 runs (8 atoms, 5×5×5 k-mesh): 11 s (1 k-point for the optics, 37 empty bands) and 48 s (52 empty bands, k·p interpolation between the k-points) on 4 vCPUs (Intel Xeon).", "Together these used 5.3 vCPU-minutes."]}}